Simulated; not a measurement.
{"formula": "Na2Ti2As2O", "space_group": "I4/mmm", "property": "relaxed structure and ground state", "method": {"name": "MS2", "program": "VASP 6.6.1", "in_general": "The crystal is relaxed with density functional theory in VASP, a plane-wave PAW code, using MS2, a meta-GGA functional, with spin. DFT starts from a learned potential's guess (PET-MAD or PET-OMat) where that lies near the starting structure, and from the starting structure too where the guess goes far. A few collinear magnetic orders are tried wherever a moment survives, and the relaxation keeps the starting symmetry unless such an order lowers it. All this is at 0 K, for perfectly ordered crystals, without zero-point energy, spin–orbit coupling, a Hubbard U or long-range dispersion forces. VASP gives the energies, forces and stresses, and our own optimiser moves the atoms and the cell, with the stress corrected for the finite cutoff. In our tests, runs on one structure settled in states up to 0.17 eV per atom apart, and volumes were up to 8% too small."}, "caution": "Some of these results are doubtful; see the notes after them.", "values": {"volume_Å3_per_atom": 17.81, "density_g_per_cm3": 4.1, "formation_energy_eV_per_atom": -1.334, "band_gap_eV": 0.11, "least_direct_gap_eV": 0.26, "magnetic_order": "antiferromagnetic", "net_spin_moment_μB_per_formula_unit": 0.0, "largest_atomic_spin_moment_μB": 0.45}, "structure": {"cell": {"a": 4.055, "c": 15.167}, "sites": [["Na", "4e", 0, 0, 0.1816], ["Ti", "4c", 0, 0.5, 0], ["As", "4e", 0, 0, 0.3819], ["O", "2a", 0, 0, 0]], "relaxed_in": "MS2", "starting_structure": "a calculated one from the Materials Project", "before_relaxation": {"space_group": "I4/mmm", "cell": {"a": 4.07, "c": 15.477}, "sites": [["Na", "4e", 0, 0, 0.182], ["Ti", "4c", 0, 0.5, 0], ["As", "4e", 0, 0, 0.3825], ["O", "2a", 0, 0, 0]]}}, "notes_on_the_results": {"notes": ["Relaxed Na₂Ti₂As₂O: space group I4/mmm, 7 atoms in the primitive cell, 17.81 Å³ per atom, 4.10 g/cm³", "Neighbours: Na has 1 O at 2.75 Å and 5 As (4 at 3.02 and 1 at 3.04 Å) [NaOAs₅ octahedron, angles 71 to 109°]. Ti has 2 O at 2.03 Å (180° apart), 4 As at 2.71 Å and 4 Ti at 2.87 Å [TiO₂As₄ octahedron, angles 83 to 97°]. As has 4 Ti at 2.71 Å and 5 Na (4 at 3.02 and 1 at 3.04 Å). O has 4 Ti at 2.03 Å and 2 Na at 2.75 Å. The shortest Na–Ti distance is 3.42 Å and Na–Na 3.54 Å.", "Formation energy: −1.334 eV per atom, from bcc Na (space group Im-3m), hcp Ti (space group P6_3/mmc), grey As (space group R-3m) and O₂ molecules.", "Magnetism: antiferromagnetic, with no net moment. Spins are opposed in half of the Ti–Ti pairs at 2.87 Å and in half at 4.06 Å. The pairs that O bridges at over 140° are Ti–O–Ti at 4.06 Å (180°), all opposed. The moments within atomic spheres, whose radii are about 0.4 of each atom's shortest bond and so grow with it, are Ti ±0.45; As ±0.05 and 0.00 μB.", "This is the lowest state found from ten collinear starts. On the structure relaxed from parallel spins, rougher runs with fewer k-points give the states these energies in meV per Ti, by the share of Ti–Ti pairs that are opposed: this order (half at 2.87 Å, half at 4.06 Å and half at 7.58 Å), −7.4; parallel, 0; none at 2.87 Å, none at 4.06 Å and all at 7.58 Å, +3.2; all at 2.87 Å, none at 4.06 Å and none at 7.58 Å (0.2 μB on Ti), +20; half at 2.87 Å, all at 4.06 Å and none at 7.58 Å (0.2 μB on Ti), +39. With each relaxed and with the full k-points, this state lies 18.9 meV per Ti below parallel spins. The list leaves out further states, from +3.7 up.", "This order shifts atoms by up to 0.02 Å, which is averaged out in the structure above.", "Band gap (MS2): 0.11 eV, indirect. The least direct gap is 0.26 eV. That is in the zone of the magnetic cell, which is 4 times as large as the crystal's primitive cell and folds its bands."]}, "run_times": {"this_calculation": ["The learned potential PET-MAD, first guess at the structure, which DFT may not use (7 atoms): 23 s on 4 vCPUs (AMD EPYC).", "VASP, MS2 single point, 7 runs (light settings): from 98 s (7 atoms, 243 k-points) to 20 min (14 atoms, 128 k-points, spin-polarised) on 4 vCPUs (AMD EPYC), summing to 64 min.", "VASP, MS2 single point, 9 runs (spin-polarised): from 4.9 min (7 atoms, 400 k-points) to 52 min (28 atoms, 64 k-points, light settings) on 16 vCPUs, summing to 3.5 h.", "The learned potential PET-OMat, finite-difference Hessian to precondition DFT's relaxation, 2 runs: 13 s (28 atoms) and 14 s (7 atoms) on 4 vCPUs (AMD EPYC).", "VASP, MS2 relaxation (7 atoms, 243 k-points, spin-polarised, 4 steps): 10 min on 16 vCPUs (AMD EPYC).", "VASP, MS2 relaxation (28 atoms, 45 k-points, spin-polarised, 4 steps): 83 min on 32 vCPUs (AMD EPYC).", "VASP, MS2 single point with band energies (28 atoms, 45 k-points, bands at 145 k-points, spin-polarised): 95 min on 32 vCPUs (AMD EPYC).", "Together these used 158 vCPU-hours."]}}